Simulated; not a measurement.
{"subject": "Segregation of Mg in place of Rh to the Σ5 (310)[001] symmetric tilt boundary of RhAl (CsCl type)", "series": ["Guests in place of Rh at the Σ5 (310)[001] symmetric tilt boundary of RhAl (CsCl type), in which the guest changes", "Mg in place of Rh at the grain boundaries of RhAl (CsCl type), in which the boundary changes"], "method": "Plane-wave PAW r²SCAN, at a cutoff of 450 eV, with no spin–orbit coupling, zero-point energy or entropy. The periodic cell has 156 sites and one guest for every 0.84 nm² of the boundary, 8.9 Å from its images. Its size is fixed, and its second boundary, whose atoms are held, is 12.7 Å away. The learned potential PET-MAD proposed forms at the boundary from 34 starts. r²SCAN relaxed 4 of those forms, mostly the likeliest to be lowest. The perfect crystal, in a cell of 128 sites, was searched likewise. Throughout, the perfect crystal included, the guest replaces one Rh atom. It may prefer another sort of site, which isn't compared here. A guest beside a vacancy wasn't tried, and a large one may lie lower there. Relaxations ran to 0.015 eV/Å, looser than the program's default, on 5 k-points with a Gaussian smearing of 0.25 eV. Each energy is a single point on 27 k-points, at a smearing of 0.15 eV, with a search for lower electronic states, extrapolated to no smearing. In those the program solves a few k-points and interpolates to the rest, which isn't its default, and the search's trials take a coarser mesh. The other cells' meshes are about as dense. The other methods are such single points on r²SCAN's lowest structures, scaled to their own volume of RhAl: PBEsol (360 eV, lengths × 0.9977) and RPBE (360 eV, lengths × 1.0142). Neighbours are an element's atoms up to 1.25 times as far as its nearest. A Bader charge is left out where the program warned that the basins are ill-defined. A segregation energy is a form's energy less that of the guest's lowest form in the perfect crystal, so a negative one means that the boundary binds it. Whether the guest would dissolve or precipitate isn't tested.", "known_errors": "In our tests on 6 cases in conducting compounds, twice the area moved the lowest segregation energy by 0.03 eV on average (3% of the mean size, and at most 0.05 eV), and the change in the work of separation by 0.02 eV on average (2% of the mean size, and at most 0.03 eV). Harder searches on other potentials found a form over 0.05 eV lower, in the bulk or at the boundary, in 1 of 20 random cases, and on the faces in 1 of 20. The wider cells were of NiAl, RuAl and TiN, the searches were in those, ZrN and TaN, and neither had a silicide or an antisite.", "lab_check": "Too few measurements could be compared to pass or fail our segregation energies in conducting compounds. Against the only one, a loosely measured free energy in NiAl, r²SCAN bound the guest too strongly, by 438% of the measured size.", "clean_boundary": {"method": "r²SCAN", "crystal": "CsCl type", "sigma": 5, "disorientation_deg": 36.87, "energy_J_m2": 1.503, "excess_volume_A": 0.47, "work_of_separation_J_m2": 3.5, "roomiest_hole_radius_A": 2.24, "roomiest_hole_radius_in_the_bulk_A": 1.67, "repeat_in_coincidence_cells": 1, "found_by": "A search of 1,000 trials on interatomic potentials, ranked by the learned PET-MAD, varied the grains' slide, the boundary's number of atoms and its repeat, at the crystal's composition. r²SCAN relaxed the lowest candidates, and this is the lowest of those that ended soundly, or the simplest that ties with it."}, "in_the_perfect_crystal": [{"form": "in place of Rh", "r²SCAN": {"site_without_the_guest": {"neighbours": "8 Al at a mean 2.58 Å and 6 Rh at a mean 2.98 Å", "Voronoi_volume_A3": 13.2}, "guest_to_neighbours_A": {"Al": [2.66, 2.66, 2.66, 2.66, 2.66, 2.66, 2.66, 2.66], "Rh": [2.95, 2.95, 2.95, 2.95, 2.95, 2.95]}, "guest_Voronoi_volume_A3": 14.0, "largest_move_of_the_host_A": 0.08, "guest_Bader_charge_e": 1.58}}], "at_the_boundary": [{"form": "in place of Rh, 1.3 Å from the plane", "such_places_per_nm2": 7.13, "r²SCAN": {"site_without_the_guest": {"neighbours": "6 Al at a mean 2.56 Å and 5 Rh at a mean 2.87 Å", "Voronoi_volume_A3": 14.3}, "guest_to_neighbours_A": {"Rh": [2.43, 2.9, 2.9, 2.98, 3.01], "Al": [2.69, 2.69, 2.75, 2.75, 2.83, 2.83]}, "guest_Voronoi_volume_A3": 15.9, "largest_move_of_the_host_A": 0.22, "segregation_energy_eV": -1.66}}, {"form": "in place of Rh, on the plane (the roomiest site)", "such_places_per_nm2": 3.56, "r²SCAN": {"site_without_the_guest": {"neighbours": "8 Al at a mean 2.66 Å and 6 Rh at a mean 3.14 Å", "Voronoi_volume_A3": 15.0}, "guest_off_that_site_A": 0.51, "guest_to_neighbours_A": {"Al": [2.73, 2.73, 2.73, 2.73, 3.0, 3.01, 3.01, 3.01], "Rh": [2.8, 2.8, 2.95, 2.95, 3.34, 3.34]}, "guest_Voronoi_volume_A3": 16.9, "largest_move_of_the_host_A": 0.22, "guest_Bader_charge_e": 1.58, "segregation_energy_eV": -1.29}}, {"form": "in place of Rh, 2.1 Å from the plane", "such_places_per_nm2": 7.13, "r²SCAN": {"site_without_the_guest": {"neighbours": "8 Al at a mean 2.61 Å and 5 Rh at a mean 2.98 Å", "Voronoi_volume_A3": 13.9}, "guest_to_neighbours_A": {"Rh": [2.67, 2.91, 2.91, 3.12, 3.13], "Al": [2.72, 2.72, 2.72, 2.73, 2.78, 2.78, 2.81, 2.82]}, "guest_Voronoi_volume_A3": 15.8, "largest_move_of_the_host_A": 0.22, "segregation_energy_eV": -0.7}}, {"form": "in place of Rh, 3.1 Å from the plane (the tightest site)", "such_places_per_nm2": 7.13, "r²SCAN": {"site_without_the_guest": {"neighbours": "8 Al at a mean 2.58 Å and 6 Rh at a mean 3.01 Å", "Voronoi_volume_A3": 13.3}, "guest_to_neighbours_A": {"Al": [2.63, 2.63, 2.64, 2.64, 2.73, 2.73, 2.73, 2.73], "Rh": [2.78, 2.92, 2.92, 2.96, 3.08, 3.19]}, "guest_Voronoi_volume_A3": 14.3, "largest_move_of_the_host_A": 0.15, "segregation_energy_eV": -0.2}}], "lowest_form": {"segregation_energy_eV": {"r²SCAN": -1.66, "PBEsol": -1.65, "RPBE": -1.57}, "agreement": "The methods agree on the sign. In r²SCAN, PBEsol and RPBE the boundary binds the guest. They span 0.09 eV, or 5% of the largest."}, "cohesion": {"method": "The cell is parted at a weak cut, though not the weakest, by 13 Å of vacuum, with a dipole correction, and relaxed. The change in the work of separation is the guest's energy on the faces less that in its lowest form at the boundary (Rice and Wang's measure), so a positive one strengthens it and a negative one embrittles it. This is ideal brittle parting, with no plasticity, and it matters only as far as the guest gathers there. r²SCAN relaxed 1 of the potential's forms on the faces.", "lab_check": "Too few measurements could be compared to pass or fail our changes to cohesion in conducting compounds. r²SCAN had the right sign for 0 of 2 guests that mechanical tests find to strengthen NiAl's boundaries, or for 2 of 2 with the guest left where the cut finds it. No other compound was checked.", "with_the_guest_in_its_lowest_form_on_or_just_under_either_face": {"form": "0.6 Å beneath the outermost plane of a face that ends in Al, though open to the vacuum, with one Rh site left empty on the other face", "r²SCAN": {"site_without_the_guest": {"neighbours": "4 Al at a mean 2.46 Å and 3 Rh at a mean 2.92 Å"}, "guest_to_neighbours_A": {"Rh": [2.64, 2.64, 2.67, 2.67], "Al": [2.98, 3.04, 3.08]}, "largest_move_of_the_host_A": 0.11, "guest_Bader_charge_e": 1.48, "change_in_work_function_eV": -0.38, "segregation_energy_eV": -3.86}, "change_in_work_of_separation_eV_per_guest": {"r²SCAN": -2.2, "PBEsol": -2.34, "RPBE": -1.79}, "at_this_coverage": {"r²SCAN": {"J_m2": -0.42, "percent_of_the_clean_work": -12.0}}, "agreement": "The methods agree on the sign. In r²SCAN, PBEsol and RPBE it lowers the work of this parting, which may not be the easiest. They span 0.55 eV, or 24% of the largest."}, "with_the_guest_left_where_that_cut_finds_it": "the same form"}, "structure": {"about": "The lowest form at the boundary, relaxed in r²SCAN, in Å, from the guest outwards. The boundary is normal to z.", "cell": [[8.936, 0.0, 0.0], [0.0, 9.419, 0.0], [0.0, 0.0, 25.427]], "atoms": "Mg 0.00 0.00 0.00; Rh 0.01 0.25 2.41; Al -1.59 -1.94 -0.97; Al 1.59 -1.94 -0.97; Al -1.53 1.00 -2.05; Al 1.53 1.00 -2.05; Al -1.52 2.09 1.16; Al 1.52 2.09 1.16; Rh -2.89 0.07 -0.24; Rh 2.89 0.06 -0.24; Rh 0.00 2.80 -1.01; Rh 0.00 -0.91 -2.87; Rh 0.00 -2.88 1.01; Al -1.47 -1.73 2.98; Al 1.48 -1.73 2.98; Rh -2.96 0.19 2.36; Rh 2.97 0.19 2.36; Rh 0.00 -3.69 -2.00; Rh -2.98 2.86 -0.99; Rh 2.98 2.86 -0.99; Rh -2.97 -2.89 1.05; Rh 2.98 -2.89 1.05; Rh -2.98 -0.94 -2.96; Rh 2.98 -0.94 -2.96; Rh 0.00 1.90 -3.89; Rh 0.01 2.99 3.20; Al -1.50 1.07 4.16; Al 1.51 1.07 4.16; Al -4.47 -1.81 -0.87; Al -1.48 -4.67 -0.23; Al 1.48 -4.67 -0.23; Al -4.47 0.95 -1.95; Al -1.49 3.77 -2.90; Al 1.49 3.77 -2.90; Al -4.46 1.96 1.09; Al -1.48 -2.79 -3.89; Al 1.49 -2.79 -3.89; Al -1.48 0.00 -4.81; Al 1.48 0.00 -4.81; Rh 0.00 -0.86 5.10; Rh -2.99 -3.74 -2.02; Rh 3.00 -3.74 -2.02; Rh -2.99 1.90 -3.90; Rh 2.99 1.90 -3.90; Rh -2.98 2.97 3.18; Rh 2.99 2.97 3.18; Al -1.49 -4.56 2.39; Al 1.50 -4.56 2.39; Rh 0.00 -3.59 4.13; Al -4.46 -1.73 2.99; Rh -2.97 -0.85 5.09; Rh 2.98 -0.85 5.09; Rh 0.00 -1.87 -5.78; Al -4.46 1.05 4.13; Rh -2.97 -3.59 4.14; Rh 2.98 -3.59 4.14; Rh 0.00 1.98 6.04; Al -4.47 -4.65 -0.22; Al -4.47 3.74 -2.91; Al -1.49 3.87 5.06; Al 1.50 3.87 5.06; Al -4.47 -2.79 -3.90; Al -4.47 0.00 -4.82; Al -1.49 2.85 -5.78; Al 1.49 2.85 -5.78; Rh 0.00 -4.69 -4.79; Rh 0.00 0.95 -6.69; Rh -2.97 -1.87 -5.79; Al -1.49 -2.71 6.03; Rh 2.98 -1.87 -5.79; Al 1.49 -2.71 6.03; Al -4.46 -4.56 2.39; Rh -2.98 1.98 6.04; Rh 2.99 1.98 6.04; Al -1.48 0.07 6.95; Al 1.49 0.07 6.95; Rh -2.98 -4.69 -4.80; Rh 2.98 -4.69 -4.80; Rh -2.98 0.95 -6.70; Rh 2.98 0.95 -6.70; Al -4.46 3.87 5.06; Al -1.49 -3.78 -6.70; Al 1.49 -3.78 -6.70; Al -4.47 2.85 -5.79; Al -1.49 -0.92 -7.68; Al 1.49 -0.92 -7.68; Al -4.46 -2.70 6.03; Rh 0.00 -1.82 7.93; Al -4.46 0.07 6.95; Rh 0.00 -4.62 6.94; Rh 0.00 3.79 -7.62; Al -1.49 2.91 7.92; Al 1.49 2.91 7.92; Rh -2.98 -1.82 7.93; Rh 2.98 -1.82 7.93; Rh -2.97 -4.62 6.94; Rh 2.98 -4.62 6.94; Rh 0.00 1.00 8.83; Al -4.47 -3.78 -6.70; Al -1.49 1.90 -8.59; Al 1.49 1.90 -8.59; Al -4.47 -0.92 -7.68; Rh -2.98 3.80 -7.63; Rh 2.98 3.80 -7.63; Rh 0.00 -2.87 -8.59; Rh -2.98 1.00 8.83; Rh 2.98 1.00 8.83; Rh -2.98 -2.86 -8.59; Rh 2.98 -2.86 -8.59; Al -4.46 2.91 7.92; Rh 0.00 0.00 -9.56; Al -1.49 -3.73 8.84; Al 1.49 -3.73 8.84; Al -4.47 1.90 -8.59; Al -1.49 -0.88 9.82; Al 1.49 -0.88 9.82; Rh -2.98 0.00 -9.57; Rh 2.98 0.00 -9.57; Rh 0.00 3.83 9.77; Al -4.46 -3.73 8.84; Al -1.49 -1.89 -10.34; Al 1.49 -1.89 -10.34; Rh 0.00 2.79 -10.35; Al -4.47 -0.88 9.82; Al -1.49 4.70 -9.71; Al 1.49 4.70 -9.71; Rh -2.98 3.83 9.77; Rh 2.98 3.83 9.77; Al -1.49 1.92 10.73; Al 1.49 1.92 10.73; Rh 0.00 -2.84 10.73; Rh -2.98 2.79 -10.35; Rh 2.98 2.79 -10.35; Al -4.47 -1.89 -10.34; Rh -2.98 -2.84 10.73; Rh 2.98 -2.84 10.73; Al -4.47 4.70 -9.71; Rh 0.00 0.01 11.71; Al -4.47 1.92 10.73; Al -1.49 0.96 -11.64; Al 1.49 0.96 -11.64; Rh -2.98 0.01 11.71; Rh 2.98 0.01 11.71; Rh 0.00 -3.60 -11.64; Al -4.47 0.96 -11.64; Rh -2.98 -3.60 -11.64; Rh 2.98 -3.60 -11.64; Al -1.49 -1.89 12.48; Al 1.49 -1.89 12.48; Rh 0.00 2.79 12.49; Al -1.49 4.70 11.85; Al 1.49 4.70 11.85; Rh -2.98 2.79 12.49; Rh 2.98 2.79 12.49; Al -4.47 -1.89 12.48; Al -4.47 4.70 11.85"}, "run_times": ["relaxations with the learned potential PET-MAD, which propose the guest's sites, 3 runs (128 to 156 atoms): 45 to 148 s each on 16 vCPUs (AMD EPYC).", "r²SCAN relaxation, 8 runs (128 to 156 atoms): 104 to 635 s each on 8 vCPUs (AMD EPYC, Intel Xeon).", "r²SCAN single point, with a search for lower electronic states, in the DFT code (128 atoms): 32 s on one H100.", "r²SCAN single point, with a search for lower electronic states, in the DFT code, 7 runs (128 to 156 atoms): 424 to 1,605 s each on 16 vCPUs (AMD EPYC, AMD EPYC 9755, Intel Xeon).", "PBEsol stresses of the perfect crystal, for its lattice, in the DFT code (2 atoms): 10 s on 16 vCPUs (AMD EPYC).", "PBEsol single point, with a search for lower electronic states, in the DFT code (128 atoms): 132 s on 16 vCPUs (AMD EPYC 9755).", "PBEsol single point, with a search for lower electronic states, in the DFT code, 3 runs (128 to 156 atoms): 20 to 29 s each on one H100.", "RPBE stresses of the perfect crystal, for its lattice, in the DFT code (2 atoms): 8 s on 16 vCPUs (AMD EPYC).", "RPBE single point, with a search for lower electronic states, in the DFT code (128 atoms): 78 s on 16 vCPUs (AMD EPYC).", "RPBE single point, with a search for lower electronic states, in the DFT code, 3 runs (128 to 156 atoms): 17 to 36 s each on one H200.", "PBEsol single point, with a search for lower electronic states, in the DFT code, 2 runs (156 atoms): 23 to 37 s each on one H200.", "RPBE single point, with a search for lower electronic states, in the DFT code, 2 runs (156 atoms): 21 to 39 s each on one H100.", "r²SCAN relaxation (156 atoms): 18 s on one H200.", "r²SCAN relaxation, 2 runs (156 atoms): 14 to 17 s each on one H100.", "r²SCAN single point, with a search for lower electronic states, in the DFT code (156 atoms): 58 s on one H200."]}